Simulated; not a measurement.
{"formula": "MnNi", "space_group": "Pm-3m", "property": "vacancy", "of": {"defect": "Mn vacancy", "charge": 0}, "method": {"name": "r²SCAN supercell, relaxed in a fixed cell", "program": "dft", "known_error": "In 25 pure metals the vacancy's energy was 0.3 eV from the measured one on average and up to 1.1 eV off; no alloy or metallic compound was checked, and of magnetic compounds only two oxides, whose O vacancies were 0.3 and 0.9 eV too high."}, "notes": ["It is in a ferromagnetic supercell of 64 atoms that repeats every 10.1 Å.", "In the compound the chemical potential of Mn is at most its element's, and wherever it is lower, the vacancy costs less by as much.", "The remaining notes are on the crystal's structure and ground state.", "r²SCAN can give a metal moments that are too large, or that the real one lacks, and can choose the wrong order.", "r²SCAN's large moments on Mn made several metals' volumes over 5% too large in our tests."], "structure": {"cell": {"a": 2.921}, "sites": [["Mn", "1a", 0, 0, 0], ["Ni", "1b", 0.5, 0.5, 0.5]], "relaxed_in": "r²SCAN", "starting_structure": "a calculated one from the Materials Project"}, "values": {"formation_energy_with_its_atom_put_in_its_element_eV": 2.07, "the_same_with_no_atom_moved_eV": 2.12, "element_as": "antiferromagnetic δ-Mn (space group Im-3m, lower in r²SCAN than its usual form)", "change_of_net_moment_muB": -4.4}, "ground_state": {"method": "r²SCAN", "program": "dft", "energy_above_hull_meV_per_atom": 0, "magnetic_order": "ferromagnetic"}, "notes_on_the_results": {"notes": ["Relaxing moves the nearest atoms: 8 Ni by 0.01 Å inwards on average; 6 Mn by 0.03 Å inwards on average.", "A learned potential (PET-OMat) gave DFT its first guess, and found no other low minimum by pushing the atoms around this vacancy."]}, "run_times": {"this_property": ["The learned potential PET-OMat, relaxations of a supercell with a vacancy (63 atoms, 1 defect position): 26 s on 16 vCPUs (Intel Xeon).", "r²SCAN relaxation in a fixed cell, 2 runs (3×3×3 k-mesh, spin-polarised): 35 s (64 atoms, 4 steps) and 38 s (63 atoms, 3 steps) on 16 vCPUs (AMD EPYC).", "r²SCAN single point, 2 runs (2 atoms, spin-polarised): 6 s (864 k-points) and 10 s (6,912 k-points) on 4 vCPUs (AMD EPYC).", "r²SCAN single point, 2 runs (63 atoms, spin-polarised): 32 s (3×3×3 k-mesh) and 1.8 min (6×6×6 k-mesh) on 16 vCPUs (AMD EPYC).", "Together these used 65 vCPU-minutes.", "Its runs, timed or not, include those on the perfect crystal, but not any shared ones behind its element's energy."]}}